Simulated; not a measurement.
{"material": "amorphous Si₅₀B₄₅Al₅ oxide", "nominal_atomic_percent": {"Al": 1.82, "B": 16.36, "O": 63.64, "Si": 18.18}, "how_its_cells_were_made": "The learned potential PET-MAD-S 1.6 cooled 6 melts of about 99 atoms (starting temperature 4100 to 4500 K) at 110 to 120 K/ps, with its pressure corrected to DFT's, to 45% of their starting temperature, and then to 300 K in a few ps. VASP, in r²SCAN+rVV10 without spin, then relaxed each glass's atoms and volume at 0 K. Springs kept the hot anions from pairing. So fast a quench leaves more disorder than a real glass has, and the composition may really crystallise or unmix.", "cell": "Number 1 of 6. One cell's values scatter about the glass's.", "atoms_in_the_cell": {"Al": 2, "B": 16, "O": 63, "Si": 18}, "structure": {"method": "A learned potential's quench, last relaxed in r²SCAN+rVV10 by our DFT code.", "cubic_cell_side_angstrom": 11.031, "positions_angstrom": {"Al": [[1.37, 3.21, 8.38], [3.35, 10.48, 3.88]], "B": [[3.27, 4.72, 5.51], [1.92, 3.35, 3.08], [6.76, 7.38, 3.57], [3.13, 10.67, 1.42], [6.12, 8.38, 10.75], [11.01, 7.03, 3.72], [9.32, 6.44, 7.43], [2.91, 8.1, 7.09], [3.99, 9.5, 10.61], [9.0, 3.18, 2.61], [11.0, 1.45, 6.42], [3.76, 1.84, 7.58], [1.27, 3.39, 5.46], [1.82, 10.45, 10.49], [10.32, 9.3, 3.99], [3.9, 1.93, 2.21]], "O": [[1.26, 2.85, 4.21], [4.92, 8.62, 10.14], [6.99, 6.35, 2.68], [9.94, 3.79, 1.83], [4.87, 10.41, 4.67], [8.57, 10.4, 1.61], [5.69, 2.66, 10.05], [0.64, 2.74, 6.54], [7.49, 1.66, 0.61], [4.03, 3.59, 5.48], [9.76, 1.44, 5.89], [6.58, 4.15, 1.08], [7.07, 3.73, 8.17], [2.73, 9.46, 2.49], [5.89, 5.93, 6.96], [7.0, 7.54, 10.12], [9.56, 10.21, 4.59], [8.79, 7.37, 8.27], [8.99, 1.81, 2.69], [1.22, 7.38, 3.23], [1.99, 11.02, 0.7], [10.66, 6.46, 7.17], [2.21, 9.27, 7.16], [10.51, 5.8, 3.42], [9.55, 7.86, 10.8], [5.12, 2.02, 7.51], [8.58, 10.39, 7.05], [2.06, 10.65, 4.94], [2.28, 6.95, 7.45], [5.47, 1.89, 4.19], [6.0, 7.27, 4.7], [6.38, 10.97, 2.7], [7.34, 8.6, 3.29], [6.47, 8.96, 0.9], [0.62, 0.38, 6.9], [0.94, 8.39, 0.8], [4.94, 2.1, 1.4], [0.01, 5.95, 0.78], [0.1, 9.7, 2.96], [3.79, 5.94, 5.29], [5.47, 4.38, 3.46], [3.46, 0.62, 2.49], [8.52, 5.49, 6.84], [10.1, 1.09, 0.39], [3.15, 2.93, 2.72], [2.99, 2.76, 8.14], [10.23, 7.97, 4.35], [1.39, 4.32, 2.31], [9.64, 0.87, 8.86], [4.23, 10.22, 0.71], [8.03, 3.93, 3.21], [1.13, 4.86, 8.56], [8.23, 9.72, 9.5], [3.28, 0.66, 7.06], [7.13, 0.99, 8.62], [6.73, 3.82, 5.66], [1.91, 4.56, 5.72], [0.7, 7.22, 9.52], [2.8, 9.65, 9.94], [0.58, 2.32, 9.6], [4.22, 8.05, 6.62], [7.36, 0.49, 5.12], [0.69, 10.71, 9.81]], "Si": [[6.2, 2.65, 0.54], [10.97, 5.0, 2.07], [1.26, 8.75, 2.34], [8.82, 0.1, 5.65], [5.47, 3.4, 4.74], [6.78, 4.74, 2.58], [8.79, 0.96, 1.32], [0.04, 7.34, 10.97], [8.43, 8.11, 9.65], [6.04, 0.37, 4.23], [10.8, 1.02, 9.97], [5.02, 6.82, 5.91], [8.37, 11.0, 8.52], [6.28, 2.36, 8.58], [7.19, 9.7, 2.1], [7.06, 4.78, 6.93], [2.09, 10.75, 6.54], [0.94, 6.37, 8.16]]}}, "density": {"method": "The volume that VASP's r²SCAN+rVV10 gave after the learned potential's quench.", "known_error": "It was 4% from the measured density (root mean square) in 45 oxide glasses and dense films.", "g_per_cm3": 2.15}, "thermal_conductivity": {"method": "Calculated by the harmonic theory of Allen and Feldman, in r²SCAN+rVV10 without spin, by our plane-wave PAW DFT code. That relaxed the cell's atoms again at its volume, to 0.003 eV/Å, and found its force constants by perturbation theory, at 500 eV and Γ. They were interpolated to 4×4×4 wavevectors, with the long-ranged forces of the Born charges. A mode's diffusivity sums its couplings to the others by the heat flux, and we gave that sum's delta function a Gaussian's standard deviation of 1.7 meV, which is four spacings of the lower half of the modes. The modes have Bose–Einstein statistics, and the structure is frozen at every temperature. Anharmonicity, the long free paths of sound waves, any electrons' heat and a film's interfaces are left out.", "known_error": "It usually reads low, and it failed its check on films. For about 55 bulk oxide glasses at room temperature, it gave a median 0.8 of the measured value, and 0.65 to 1.1 for eight in ten. About a quarter of those were measured as diffusivities, which we multiplied by our own heat capacities. For 19 oxide and nitride films the median was 0.8 too, but that range was 0.5 to 1.6, and it predicted the changes between one laboratory's films no better than assuming none. In–Zn and In–Ga–Zn oxides read 0.45 to 0.75, and no oxide of Hf or Zr could be checked. Other temperatures are nearly unchecked, and the cold values can be much lower still, as Si₃N₄'s was at 100 K.", "at_300_k_w_per_m_k": 0.808, "along_x_y_and_z_at_300_k_w_per_m_k": [0.889, 0.861, 0.675], "by_temperature_w_per_m_k": {"100 K": 0.414, "150 K": 0.56, "200 K": 0.666, "250 K": 0.746, "300 K": 0.808, "400 K": 0.899, "500 K": 0.961, "600 K": 1.0}}, "dielectric_response": {"method": "Perturbation theory in r²SCAN+rVV10 by our DFT code, on a shifted 2×2×2 mesh, with the ions' part from the harmonic modes at Γ. One soft mode can dominate that part in a cell.", "known_error": "These weren't themselves checked against measurements. In 356 oxide cells both constants were a median 2% above those of a method in VASP, whose static constant erred by about 25% against measured oxides. That one was 1.6 to 1.8 times too high for five of nine films with much La or Zr, and only 0.4 to 0.6 of the four highest measured constants, those of Nb₂O₅, SrTa₂O₆, LaLuO₃ and a bismuth borate.", "electronic_dielectric_constant": 2.19, "static_dielectric_constant": 3.89, "mean_born_charges_e": {"Al": 2.62, "B": 2.24, "O": -1.59, "Si": 3.29}}, "run_times": ["r²SCAN+rVV10 relaxation, perturbation theory with a field and Allen–Feldman sums in our DFT code (99 atoms): 374 s on 16 vCPUs (AMD EPYC)."]}